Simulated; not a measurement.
{"formula": "HfPt2Zn", "space_group": "I4/mmm", "property": "plasma frequency and Fermi velocity", "method": {"name": "r²SCAN", "program": "The DFT code and BoltzTraP2 26.3.1", "known_error": "In our tests on 28 metals, its plasma frequencies missed the measured ones by 13% in the median and were mostly too high, most of all in the magnets Fe and FeSn, at 1.7 and 2.6 times the measured."}, "notes": ["BoltzTraP2 interpolated the bands from 15025 irreducible k-points. The sums over the Fermi surface are at 300 K, without spin–orbit coupling. The plasma frequency is Drude's, unscreened. All electrons are taken to have one mean free path λ, which isn't calculated. Correlations that make electrons heavier are left out."], "structure": {"cell": {"a": 4.053, "c": 7.736}, "sites": [["Hf", "2a", 0, 0, 0], ["Pt", "4d", 0, 0.5, 0.25], ["Zn", "2b", 0, 0, 0.5]], "relaxed_in": "r²SCAN", "starting_structure": "a calculated one from the Alexandria database"}, "values": {"plasma_frequency_eV": 1.91, "rms_fermi_velocity_1e5_m_per_s": 5.6, "resistivity_times_mean_free_path_1e-16_ohm_m2": 79.4, "lowest_plasma_frequency_eV": 1.86, "highest_plasma_frequency_eV": 2.01, "resistivity_times_mean_free_path_along_best_axis_1e-16_ohm_m2": 70.4, "resistivity_times_mean_free_path_along_worst_axis_1e-16_ohm_m2": 84.8}, "ground_state": {"method": "r²SCAN", "program": "dft", "energy_above_hull_meV_per_atom": 21, "magnetic_order": "none"}, "notes_on_the_results": {"notes": ["The plasma frequency is 1.86 eV in the ab plane and 2.01 along c, with a root mean square of 1.91. On their own k-mesh, these sums have 0.071 states per eV and atom at the Fermi level.", "The resistivity times λ is 84.8 × 10⁻¹⁶ Ω m² in the ab plane and 70.4 along c, with a harmonic mean of 79.4.", "The remaining notes are on the crystal's structure and ground state.", "The crystal lies 21 meV per atom above another structure of this formula, one from OQMD in space group Pmmn.", "Spin–orbit coupling takes the ground state's density of states at the Fermi level from 0.09 to 0.06 per eV per atom."]}, "run_times": {"this_property": ["r²SCAN single point with band energies, 8 runs (4 atoms, 800 k-points): from 16 s to 34 s (both of those: bands at 320 k-points) on 4 vCPUs (Intel Xeon), summing to 3.1 min.", "r²SCAN single point with band energies, 11 runs (4 atoms, 800 k-points): from 8 s (bands at 1,723 k-points) to 16 s (bands at 2,146 k-points) on 16 vCPUs, summing to 2.2 min.", "BoltzTraP2, band interpolation and Boltzmann transport, 4 runs (4 atoms, 5 bands): from 7 s (114 irreducible k-points) to 30 s (1,881 irreducible k-points) on 4 vCPUs (AMD EPYC), summing to 58 s.", "BoltzTraP2, band interpolation and Boltzmann transport, 2 runs (4 atoms, 5 bands): 2.0 min (5,169 irreducible k-points) and 22 min (15,025 irreducible k-points) on 32 vCPUs.", "Together these used 13 vCPU-hours."]}}